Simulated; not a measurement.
{"subject": "Segregation of P to the coincidence interface of Rh(111) with β-Si3N4(0001)", "series": ["Guests at the coincidence interface of Rh(111) with β-Si3N4(0001), in which the guest changes", "P at the interfaces of Rh (fcc), in which the other material or the faces that meet changes"], "method": "Plane-wave PAW r²SCAN, at a cutoff of 510 eV, with no spin–orbit coupling, zero-point energy or entropy. The periodic cell has 293 sites and one guest for every 1.56 nm² of the interface, 13.4 Å from its images. Its size is fixed, and its second interface, whose atoms are held, is 10.7 Å away across the Rh. The learned potential PET-MAD proposed forms at the interface from 84 starts. r²SCAN relaxed 6 of those forms, mostly the likeliest to be lowest. The perfect crystal, in a cell of 108 sites, was searched likewise. The starts had the guest both on sites and in holes, and an atom that it replaces goes to the perfect crystal. A guest beside a vacancy wasn't tried, and a large one may lie lower there. Nor was it tried on the sites of the Si3N4 or inside that, where it may lie lower. Relaxations ran to 0.015 eV/Å, looser than the program's default, on 2 k-points with a Gaussian smearing of 0.25 eV. Each energy is a single point on 19 k-points, at a smearing of 0.15 eV, with a search for lower electronic states, extrapolated to no smearing. In those the program solves a few k-points and interpolates to the rest, which isn't its default, and the search's trials take a coarser mesh. The other cells' meshes are about as dense. The other methods are such single points on r²SCAN's lowest structures, scaled to their own volume of Rh: PBEsol (480 eV, lengths × 0.9943) and RPBE (480 eV, lengths × 1.0142). Neighbours are an element's atoms up to 1.25 times as far as its nearest. A segregation energy is a form's energy less that of the guest's lowest form in the perfect crystal, so a negative one means that the interface binds it. Whether the guest would dissolve or precipitate isn't tested.", "known_errors": "In our tests on 6 cases at interfaces, twice the area moved the lowest segregation energy by 0.04 eV on average (8% of the mean size, and at most 0.11 eV), and the change in the work of separation by 0.07 eV on average (8% of the mean size, and at most 0.18 eV). Harder searches on other potentials found a form over 0.05 eV lower, in the bulk or at the interface, in none of 20 random cases, and on the faces in 4 of 20. None of those tests had a compound wire or SiO2. ", "lab_check": "Too few measurements could be compared to pass or fail our segregation energies at interfaces. Against the only one, a loosely measured enthalpy at Al's interface with Al₂O₃, r²SCAN bound the guest too weakly, by 57% of the measured size.", "clean_interface": {"method": "r²SCAN", "surface_cells_of_wire_and_partner": [25, 3], "angle_between_their_shortest_lattice_vectors_deg": 30.0, "wire_strain_percent": 0, "partner_principal_strains_percent": [2.0, 2.0], "wire_thickness_A": 10.7, "partner_thickness_A": 12.0, "wire_atoms_in_a_full_layer": 25, "wire_atoms_added_at_the_interface": 0, "wires_outer_layers": [{"atoms": 25, "spacing_from_the_partners_first_layer_A": 1.95}], "pairs_across_the_interface": {"Rh-N": {"shortest_A": 2.08, "within_2.56_A": {"pairs_per_nm2": 11.5, "mean_A": 2.2}}, "Rh-Si": {"shortest_A": 2.26, "within_3.04_A": {"pairs_per_nm2": 19.2, "mean_A": 2.67}}}, "work_of_separation_J_m2": 2.5, "work_of_parting_one_layer_within_the_wire_J_m2": 3.88, "found_by": "learned potentials' searches over translations and the number of the wire's atoms, with the lowest forms relaxed in r²SCAN. The orientation and termination were chosen, and the interface was kept sharp."}, "in_the_perfect_crystal": [{"form": "in place of Rh", "r²SCAN": {"site_without_the_guest": {"neighbours": "12 Rh at a mean 2.69 Å", "Voronoi_volume_A3": 13.7}, "guest_to_neighbours_A": {"Rh": [2.51, 2.52, 2.52, 2.54, 2.65, 2.65, 2.69, 2.69, 2.81, 2.82, 2.83, 2.85]}, "guest_Voronoi_volume_A3": 13.4, "largest_move_of_the_host_A": 0.03, "guest_Bader_charge_e": -0.08}}, {"form": "interstitial", "r²SCAN": {"nearest_site_of_the_clean_cell_A": 1.9, "guest_to_neighbours_A": {"Rh": [2.15, 2.15, 2.15, 2.15, 2.15, 2.15]}, "guest_Voronoi_volume_A3": 9.9, "largest_move_of_the_host_A": 0.25, "guest_Bader_charge_e": 0.57, "above_the_lowest_eV": 1.03}}], "at_the_interface": [{"form": "in place of Rh, 1.1 Å from the plane", "such_places_per_nm2": 0.64, "r²SCAN": {"site_without_the_guest": {"neighbours": "9 Rh at a mean 2.64 Å and 4 N at a mean 3.22 Å", "Voronoi_volume_A3": 15.1}, "guest_to_neighbours_A": {"Rh": [2.35, 2.35, 2.35, 2.42, 2.42, 2.43, 2.91, 2.92, 2.92]}, "guest_Voronoi_volume_A3": 13.6, "largest_move_of_the_host_A": 0.27, "guest_Bader_charge_e": 0.1, "segregation_energy_eV": -1.88}}, {"form": "in place of Rh, 1.0 Å from the plane (the roomiest site)", "such_places_per_nm2": 1.92, "r²SCAN": {"site_without_the_guest": {"neighbours": "9 Rh at a mean 2.67 Å, 2 Si at a mean 3.23 Å and 5 N at a mean 3.43 Å", "Voronoi_volume_A3": 15.2}, "guest_off_that_site_A": 0.49, "guest_to_neighbours_A": {"Rh": [2.28, 2.43, 2.45, 2.48, 2.5, 2.53, 2.58]}, "guest_Voronoi_volume_A3": 14.5, "largest_move_of_the_host_A": 0.22, "guest_Bader_charge_e": 0.0, "segregation_energy_eV": -1.08}}, {"form": "in place of Rh, 0.9 Å from the plane", "such_places_per_nm2": 1.92, "r²SCAN": {"site_without_the_guest": {"neighbours": "1 N at a mean 2.47 Å, 1 Si at a mean 2.49 Å and 9 Rh at a mean 2.71 Å", "Voronoi_volume_A3": 15.0}, "guest_off_that_site_A": 0.58, "guest_to_neighbours_A": {"Rh": [2.34, 2.41, 2.41, 2.43, 2.5, 2.56, 2.6, 2.68], "N": [3.07, 3.6], "Si": [3.08]}, "guest_Voronoi_volume_A3": 13.7, "largest_move_of_the_host_A": 0.53, "guest_Bader_charge_e": 0.02, "segregation_energy_eV": -0.9}}, {"form": "interstitial, 1.6 Å from the plane", "such_places_per_nm2": 1.92, "r²SCAN": {"nearest_site_of_the_clean_cell_A": 0.95, "guest_to_neighbours_A": {"Rh": [2.13, 2.18, 2.23, 2.3, 2.32, 2.53]}, "guest_Voronoi_volume_A3": 11.3, "largest_move_of_the_host_A": 1.23, "guest_Bader_charge_e": 0.31, "segregation_energy_eV": -0.85}}, {"form": "in place of Rh, 1.5 Å from the plane", "such_places_per_nm2": 1.92, "r²SCAN": {"site_without_the_guest": {"neighbours": "2 N at a mean 2.55 Å, 2 Si at a mean 2.60 Å and 9 Rh at a mean 2.74 Å", "Voronoi_volume_A3": 13.5}, "guest_off_that_site_A": 0.61, "guest_to_neighbours_A": {"Rh": [2.28, 2.32, 2.37, 2.42, 2.5, 2.51, 2.55], "Si": [2.95, 3.23], "N": [3.03, 3.08]}, "guest_Voronoi_volume_A3": 12.6, "largest_move_of_the_host_A": 0.49, "guest_Bader_charge_e": 0.08, "segregation_energy_eV": -0.79}}, {"form": "in place of Rh, 0.6 Å from the plane (the tightest site)", "such_places_per_nm2": 1.92, "r²SCAN": {"site_without_the_guest": {"neighbours": "1 N at a mean 2.08 Å, 1 Si at a mean 2.40 Å and 9 Rh at a mean 2.69 Å", "Voronoi_volume_A3": 12.8}, "guest_off_that_site_A": 0.98, "guest_to_neighbours_A": {"N": [1.69], "Rh": [2.17, 2.25, 2.3, 2.69]}, "guest_Voronoi_volume_A3": 12.5, "largest_move_of_the_host_A": 0.58, "guest_Bader_charge_e": 0.93, "segregation_energy_eV": -0.77}}], "lowest_form": {"segregation_energy_eV": {"r²SCAN": -1.88, "PBEsol": -1.8, "RPBE": -1.75}, "agreement": "The methods agree on the sign. In r²SCAN, PBEsol and RPBE the interface binds the guest. They span 0.13 eV, or 7% of the largest."}, "cohesion": {"method": "The cell is parted between its two materials by 13 Å of vacuum, with a dipole correction, and relaxed. The change in the work of separation is the guest's energy on the faces less that in its lowest form at the interface (Rice and Wang's measure), so a positive one strengthens it and a negative one embrittles it. This is ideal brittle parting, with no plasticity, and it matters only as far as the guest gathers there. r²SCAN relaxed 4 of the potential's forms on the faces. The two materials stay joined at the cell's second interface.", "lab_check": "This sort missed its lab check, of the sign of a guest's effect on adhesion. With the guest in the lowest form that counted on either face, r²SCAN (in some cases r²SCAN+rVV10) had the right sign in 12 of 13 cases where it lowers a measured adhesion, and in 6 of 11 where it raises one (3 of 11 before we found values on oxides' faces unsound, and stopped counting them). With the guest kept on the wire's face those were 9 of 13 and 9 of 11. Most of the measurements are loose, and a bare face can be far more reactive than a real one.", "doubts": ["Some of these results are doubtful; see the notes after them."], "with_the_guest_on_the_face_of_the_wire": {"form": "added, 1.6 Å beyond the outermost plane of the face of Rh", "r²SCAN": {"guest_to_neighbours_A": {"Rh": [2.23, 2.23, 2.23]}, "largest_move_of_the_host_A": 0.12, "guest_Bader_charge_e": 0.15, "change_in_work_function_eV": 0.04, "segregation_energy_eV": -1.87}, "change_in_work_of_separation_eV_per_guest": {"r²SCAN": 0.0, "PBEsol": 0.11, "RPBE": -0.03}, "at_this_coverage": {"r²SCAN": {"J_m2": 0.0, "percent_of_the_clean_work": 0.0}}, "agreement": "In PBEsol it raises the work of separation of the interface. In r²SCAN and RPBE the value is within 0.05 eV of zero. They span 0.14 eV, or 127% of the largest."}, "with_the_guest_on_the_face_of_the_other_material": {"form": "added, 0.9 Å beyond the outermost plane of the face of Si3N4", "r²SCAN": {"guest_to_neighbours_A": {"N": [1.68], "Si": [2.26]}, "largest_move_of_the_host_A": 0.47, "guest_Bader_charge_e": 0.52, "change_in_work_function_eV": -0.11, "segregation_energy_eV": 0.13}, "change_in_work_of_separation_eV_per_guest": {"r²SCAN": 2.01, "PBEsol": 2.06, "RPBE": 1.83}, "at_this_coverage": {"r²SCAN": {"J_m2": 0.21, "percent_of_the_clean_work": 8.2}}, "agreement": "The methods agree on the sign. In r²SCAN, PBEsol and RPBE it raises the work of this parting, which isn't the easiest. They span 0.23 eV, or 11% of the largest."}, "notes_on_the_results": {"doubts": ["In r²SCAN, on the faces, the cell without the guest is magnetic, which may be an artefact.", "In r²SCAN, on the faces, the final single point has forces of up to 0.36 eV/Å, so the form may lie somewhat lower.", "So its faces are metastable, and the value of a guest that disturbs them is unsure by up to about 0.7 eV.", "The bare Si3N4 is rough and soft. "]}}, "structure": {"about": "The lowest form at the interface, relaxed in r²SCAN, in Å, from the guest outwards. The interface is normal to z.", "cell": [[13.437, 0.0, 0.0], [-6.718, 11.637, 0.0], [0.0, 0.0, 22.73]], "atoms": "P 0.00 0.00 0.00; Rh -2.28 -0.03 0.56; Rh 1.17 -1.96 0.56; Rh 1.11 2.00 0.56; Rh -0.01 -1.57 -1.84; Rh 1.35 0.78 -1.85; Rh -1.36 0.79 -1.85; Rh 2.87 0.05 0.53; Rh -1.49 2.46 0.53; Rh -1.40 -2.51 0.53; N 2.24 1.11 2.25; N -2.08 1.38 2.25; N -0.16 -2.50 2.25; Rh 2.69 -1.53 -1.74; Rh -2.67 -1.56 -1.74; Rh -0.02 3.10 -1.74; N 0.00 0.00 3.59; Si 1.72 0.21 3.66; Si -1.04 1.38 3.66; Si -0.68 -1.60 3.66; Rh 1.35 -0.79 -4.01; Rh -1.37 -0.77 -4.01; Rh 0.01 1.57 -4.01; Si -3.39 -1.32 2.33; Si 2.83 -2.28 2.33; Si 0.55 3.59 2.33; Rh 1.30 -3.85 -1.94; Rh 2.68 3.06 -1.94; Rh -3.99 0.80 -1.94; Rh 4.04 0.76 -1.90; Rh -1.37 -3.88 -1.90; Rh -2.68 3.12 -1.90; N 2.39 -1.40 3.75; N 0.01 2.77 3.75; N -2.41 -1.38 3.75; Rh -0.05 -4.71 0.15; Rh 4.11 2.32 0.15; Rh -4.07 2.40 0.15; Si 3.35 2.46 2.28; Si -3.81 1.67 2.28; Si 0.45 -4.14 2.28; Rh -0.13 4.75 0.34; Rh 4.18 -2.26 0.34; Rh -4.06 -2.49 0.34; N 2.33 3.92 2.34; N -4.56 0.06 2.34; N 2.23 -3.98 2.34; Rh -5.13 -0.04 0.25; Rh 2.60 -4.42 0.25; Rh 2.53 4.47 0.25; Rh -0.02 -3.10 -4.10; Rh 2.70 1.54 -4.10; Rh -2.68 1.57 -4.10; Rh 5.48 0.03 0.44; Rh -2.72 -4.76 0.43; Rh -2.77 4.74 0.42; N 4.52 -2.50 2.36; N -0.10 5.17 2.36; N -4.43 -2.67 2.36; N 2.24 1.03 5.13; N -2.02 1.43 5.13; N -0.23 -2.46 5.13; Rh 2.71 -3.08 -4.04; Rh -4.03 -0.80 -4.04; Rh 1.32 3.89 -4.04; Rh 4.03 -0.79 -4.05; Rh -1.34 3.89 -4.05; Rh -2.70 -3.10 -4.05; Rh 4.03 -3.83 -1.87; Rh 1.30 5.41 -1.87; Rh -5.34 -1.57 -1.87; Rh 5.41 -1.50 -1.84; Rh -4.01 -3.94 -1.84; Rh -1.41 5.44 -1.84; Rh 0.00 0.00 -6.15; N 4.27 2.45 3.74; N -4.27 2.47 3.74; N -0.01 -4.93 3.74; Si 0.48 3.69 5.16; Si 2.95 -2.27 5.16; Si -3.44 -1.43 5.16; Rh -5.42 3.13 -1.90; N 0.00 0.00 6.56; Si 3.27 2.46 5.16; Si -3.77 1.60 5.16; Si 0.50 -4.07 5.16; Si 3.00 5.58 2.29; Si -6.33 -0.20 2.29; Si 3.33 -5.39 2.29; Rh -2.71 -0.04 -6.20; Rh 1.32 2.37 -6.21; Rh 1.39 -2.32 -6.21; Si 1.75 0.19 6.57; Si -1.04 1.42 6.57; Si -0.71 -1.61 6.57; N 2.23 3.89 5.12; N 2.25 -3.88 5.12; N -4.49 -0.01 5.12; Rh 2.70 0.00 -6.26; Rh -1.36 -2.34 -6.27; Rh -1.35 2.35 -6.27; Rh 5.37 1.55 -4.07; Rh -1.35 -5.43 -4.06; Rh -4.03 3.88 -4.07; Rh 1.34 -5.43 -4.07; Rh 4.03 3.89 -4.07; Rh -5.38 1.56 -4.07; N -4.43 4.87 2.26; Rh -6.67 0.80 -1.85; Rh 5.34 -4.60 0.30; Rh -4.08 5.46 -1.85; Rh -6.68 2.34 0.44; Si 5.64 -2.49 3.64; Rh 6.77 -2.32 0.30; Rh -5.41 4.69 0.44; N 2.47 -1.41 6.59; N -0.02 2.85 6.59; N -2.46 -1.44 6.59; N 4.70 -2.46 5.13; N -0.22 5.30 5.13; N -4.48 -2.84 5.13; Si -4.98 4.05 3.67; Rh 5.38 -3.09 -4.08; N -7.01 1.39 2.25; N 6.65 -1.05 3.71; Rh 4.01 2.32 -6.24; Rh 0.00 -4.64 -6.24; Rh -4.02 2.32 -6.24; N 4.30 -5.35 3.71; Rh 4.01 -5.42 -4.04; Rh 4.04 -2.35 -6.34; Rh 0.01 4.68 -6.34; Rh -4.06 -2.33 -6.34; Rh 6.73 -0.76 -4.04; Rh 6.72 -3.88 -1.90; Si 2.95 5.50 5.14; Si 3.29 -5.31 5.14; Si -6.24 -0.19 5.14; Rh 5.36 0.01 -6.22; Rh -2.68 -4.65 -6.22; Rh -2.69 4.65 -6.22; N 4.25 2.44 6.60; N -4.25 2.46 6.60; Rh 2.71 -4.64 -6.23; N -0.01 -4.91 6.60; Rh -5.38 -0.02 -6.23; Rh 2.66 4.67 -6.23; N 2.26 1.03 8.01; N -0.24 -2.47 8.01; N -2.02 1.44 8.01; N -4.47 4.91 5.13; Rh 1.34 0.81 -8.31; Rh 0.03 -1.56 -8.31; Rh -1.37 0.76 -8.31; N 6.72 -3.88 3.57; N -6.72 3.88 3.63; Si -7.44 2.28 3.67; N -6.95 1.42 5.13; Rh -6.72 3.88 -4.15; Rh -8.03 3.12 -1.91; Rh -6.73 5.39 -1.90; Si 2.95 -2.27 8.03; Si 0.49 3.69 8.03; Si -3.44 -1.42 8.03; Si 6.05 -5.51 3.64; Si 5.68 -2.46 6.57; Si 3.28 2.46 8.05; Si 0.49 -4.08 8.05; Si -3.78 1.61 8.05; Rh 2.68 -1.57 -8.50; Rh 0.02 3.11 -8.50; Rh -2.71 -1.54 -8.50; Si -4.97 4.07 6.57; N 2.24 3.88 8.05; N 2.24 -3.88 8.05; N -4.48 0.00 8.05; Rh -8.08 4.61 0.44; Rh 8.04 -4.71 0.30; Rh 1.41 -3.85 -8.37; Rh 2.63 3.14 -8.37; Rh -4.04 0.71 -8.37; Rh 6.71 -2.31 -6.23; Rh 5.36 -4.66 -6.23; N 6.70 -1.03 6.59; N 0.00 0.00 9.46; Rh -5.34 4.64 -6.28; N 4.26 -5.32 6.59; Rh -6.75 2.31 -6.28; Rh 6.70 -5.43 -4.07; Rh 8.07 -3.11 -4.08; Rh 3.98 0.88 -8.67; Rh -1.23 -3.88 -8.67; Rh -2.75 3.01 -8.67; N 4.70 -2.44 8.01; N -0.24 5.29 8.01; N -4.47 -2.85 8.01; Si 1.75 0.19 9.45; Si -0.72 -1.61 9.45; Si -1.04 1.43 9.45; N 2.47 -1.42 9.46; N -0.01 2.85 9.46; N -2.47 -1.43 9.46; Si 8.46 -3.64 3.64; Rh 5.29 -1.50 -8.41; Rh -3.95 -3.83 -8.41; Rh -1.34 5.33 -8.41; Si -7.74 5.30 3.67; N 6.72 -3.88 6.56; N -6.72 3.88 6.57; Si 2.94 5.49 8.04; Si 3.28 -5.30 8.04; Si -6.23 -0.19 8.04; Si -7.43 2.27 6.57; Rh 4.05 -3.90 -8.63; Rh 1.35 5.46 -8.63; Rh -5.41 -1.55 -8.63; Rh -5.35 2.95 -8.38; N -4.46 4.91 8.02; Si 6.01 -5.49 6.57; N -8.73 5.37 2.26; N 0.00 0.00 -10.56; Si 1.77 0.19 -10.46; Si -0.72 -1.63 -10.46; Si -1.06 1.44 -10.46; N 4.27 2.44 9.50; N -0.02 -4.92 9.50; N -4.25 2.48 9.50; N -6.96 1.41 8.02; N 2.46 -1.35 -10.48; N -0.07 2.80 -10.48; N -2.40 -1.46 -10.48; Rh -4.01 5.38 -8.55; Rh -6.77 0.78 -8.55; Rh -9.42 5.38 -1.85; N 2.25 1.07 10.86; N -0.20 -2.48 10.86; N -2.05 1.41 10.86; Rh 8.07 -4.66 -6.23; N 9.20 -5.23 3.71; Rh -8.07 4.69 -6.28; Si 5.68 -2.46 9.45; Si 8.46 -3.69 6.57; Rh 6.72 -3.88 -8.35; N -8.74 5.31 5.13; Si -4.97 4.08 9.46; N 4.35 2.22 -10.35; N -0.25 -4.88 -10.35; N -4.10 2.66 -10.35; Si -7.76 5.30 6.57; Si 2.92 -2.28 10.93; Si 0.51 3.67 10.93; Si -3.44 -1.39 10.93; Rh 9.40 -5.44 -4.04; N 4.25 -5.30 9.49; N 6.72 -1.04 9.49; Si 3.30 2.44 10.98; Si 0.46 -4.08 10.98; Si -3.77 1.64 10.98; N 2.26 3.86 11.04; N 2.21 -3.88 11.04; N -4.47 0.03 11.04; Rh -6.60 5.52 -8.38; N 4.67 -2.46 10.87; N -0.21 5.28 10.87; N -4.47 -2.82 10.87; Si 5.63 -2.48 -10.43; Rh -8.20 3.16 -8.38; Si -7.42 2.27 9.46; Si -4.92 4.21 -10.39; N 6.72 -3.88 9.48; N -6.72 3.88 9.48; N 4.31 -5.21 -10.34; N 6.77 -1.13 -10.34; Si 6.00 -5.48 9.45; N 9.19 -5.29 6.59; Si 3.28 -5.26 10.97; Si 2.91 5.47 10.97; Si -6.19 -0.21 10.97; N -4.49 4.99 10.87; Si -7.34 2.16 -10.39; N -6.87 1.39 10.87; N -8.74 5.32 8.02; N 6.72 -3.88 -10.48; N -6.72 3.88 -10.48; Si 8.47 -3.70 9.45; Si 6.05 -5.52 -10.43; Si -7.77 5.29 9.46; Rh -9.38 5.48 -8.55; Si 8.47 -3.63 -10.43; Si -7.90 5.27 -10.39; N 9.18 -5.30 9.49; N 9.08 -5.30 -10.34; N -8.80 5.26 10.87"}, "run_times": ["relaxations with the learned potential PET-MAD, which propose the guest's sites, 3 runs (108 to 293 atoms): 115 to 2,560 s each on 16 vCPUs (AMD EPYC).", "r²SCAN relaxation, 3 runs (108 to 109 atoms): 135 to 437 s each on 8 vCPUs (AMD EPYC, Intel Xeon).", "r²SCAN single point, with a search for lower electronic states, in the DFT code, 13 runs (108 to 294 atoms): 35 to 363 s each on one H200.", "r²SCAN single point, with a search for lower electronic states, in the DFT code, 2 runs (108 to 109 atoms): 464 to 523 s each on 16 vCPUs (AMD EPYC, Intel Xeon).", "PBEsol stresses of the perfect crystal, for its lattice, in the DFT code (1 atoms): 6 s on 16 vCPUs (AMD EPYC).", "PBEsol single point, with a search for lower electronic states, in the DFT code (108 atoms): 154 s on 16 vCPUs (AMD EPYC).", "PBEsol single point, with a search for lower electronic states, in the DFT code (108 atoms): 25 s on one H100.", "RPBE stresses of the perfect crystal, for its lattice, in the DFT code (1 atoms): 5 s on 16 vCPUs (AMD EPYC).", "RPBE single point, with a search for lower electronic states, in the DFT code (108 atoms): 328 s on 16 vCPUs (AMD EPYC).", "RPBE single point, with a search for lower electronic states, in the DFT code, 7 runs (108 to 294 atoms): 24 to 131 s each on one H200.", "r²SCAN relaxation, 10 runs (293 to 294 atoms): 298 to 739 s each on 16 vCPUs (AMD EPYC, Intel Xeon).", "r²SCAN relaxation, 9 runs (293 to 294 atoms): 20 to 41 s each on one H200.", "PBEsol single point, with a search for lower electronic states, in the DFT code, 6 runs (293 to 294 atoms): 42 to 140 s each on one H200."]}